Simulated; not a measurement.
{"material": "amorphous SiO₂/largely crystalline HfO₂ with an oxide layer of 75% U and 25% Te", "family": "dipole layers between amorphous silica and largely crystalline hafnia", "design": {"dopant": "Te", "codopant": "U", "share": 75}, "added_cations_1e14_per_cm2": {"Te": 1.81, "U": 5.44}, "method": "Learned potentials made this structure. NEP89 quenched the two films, and PET-MAD relaxed them, and then, with every mass set to 25 u, melted the middle of the stack at 5000 K, held it at 3200 K for 4.5 ps, cooled it to 1400 K in 9 ps and then to 100 K, and relaxed it. r²SCAN at 500 eV (PAW, Γ point, dipole correction) then relaxed it for up to 12 steps, towards 0.12 eV/Å. Atoms tagged 0 stayed where the potentials put them, and those tagged 2 moved as one body. The undoped stacks' and crystalline oxides' values were calculated beforehand in the DFT code, with the same PAW files. A threshold shift is the vacuum step of a blank, which is the same stack with a layer of HfO₂, less this stack's.", "check_against_measurements": "This method missed its check: for six elements, differences between mean shifts were 0.32 V off, where 0.25 was allowed and predicting no change gives 0.44. That supports a large change's direction, and not its size. The other quantities are unchecked. No measured shift was compared for Te. No measured shift was compared for U.", "limits": "There is no silicon channel, gate metal or fixed charge, and the layer was put at the interface by hand. The potentials have no explicit long-range electrostatics. PET-MAD's energies favour large dipoles more than r²SCAN's do, so it probably exaggerates differences between layers. The slab's free faces can set its gap. The melt's height is fixed by an assumed volume for each oxide, which the added thickness mostly repeats.", "note": "This is one small glass. Its step scatters from glass to glass by 0.6 to 1.2 V, depending on the layer, so only the mean of many is a prediction. A state's shares are as the DFT code divides it among the atoms, and another division would give other shares.", "zero_of_the_shifts": "The blank only adds HfO₂ to HfO₂, which should shift nothing, yet its vacuum step lies 0.26 ± 0.05 V from that of the stack with no layer, for an unknown cause. So the zero of these shifts is unsure by about that much, and those from the blank were mostly more negative than the measured ones.", "threshold_shift_of_all_cells_V": {"mean": -0.305, "standard_error": 0.071, "cells": 121, "mean_from_the_stack_with_no_layer": -0.029}, "r2SCAN": {"vacuum_step_hafnia_less_silica_eV": -1.489, "slab_gap_eV": 1.552, "highest_filled_state_shares": {"O": 0.72, "Si": 0.0, "Hf": 0.01, "U": 0.27, "Te": 0.0}, "lowest_empty_state_shares": {"O": 0.09, "Si": 0.0, "Hf": 0.0, "U": 0.9, "Te": 0.0}, "threshold_shift_V": -0.206, "largest_force_left_eV_per_angstrom": 0.083, "dopants": {"Te": {"effective_coordination_number": 3.4, "oxygen_bond_angstrom": 1.912, "share_of_its_oxygens_on_Si": 0.0, "share_of_its_oxygens_on_Hf": 0.86}, "U": {"effective_coordination_number": 4.14, "oxygen_bond_angstrom": 1.984, "share_of_its_oxygens_on_Si": 0.35, "share_of_its_oxygens_on_Hf": 0.38}}, "Si_O_Si_bridges": 42, "oxygens_on_one_Si": 12, "O_O_bonds": 0}, "structure_from_the_learned_potentials": {"cell_angstrom": [10.5, 10.5, 31.0], "elements": "O O O O O Si Si O O O O O O O Si O O Si O O O Si Si Si Si O O Si O O O Si O Si O O O O O O O Si O O O Si O Si O O Si Si O O Si O Si O O Si Si O O O Si O Si O O Si O Si O O O O Hf Hf O Hf Hf O O O O O O O O Hf O O Hf Hf O Hf O Hf Hf O O O Hf O Hf Hf O Hf O Hf O O O O Hf O Hf Hf O Hf O Hf O Hf O O O O O O O O O O O O O O O Hf Hf Hf O O O U O O U O U U Te O O Te O U O U O O O O O O O O O O O O O O", "tags": "000100001100000111100001011101001111100100100110101111101101001110011110211212212211111222212122211111211222112122121222111211122212112221212112111111111111111111111111111111", "positions_angstrom": [[8.595, 2.858, 5.378], [7.49, 2.323, 7.689], [4.572, 2.184, 7.973], [3.523, 6.174, 12.162], [8.938, 7.068, 8.63], [7.246, 3.088, 6.28], [4.482, 1.883, 6.384], [7.182, 4.684, 6.562], [0.567, 0.85, 19.982], [4.74, 0.094, 9.628], [0.291, 10.341, 8.043], [3.583, 8.041, 5.927], [9.866, 8.601, 6.337], [5.073, 6.066, 6.491], [10.054, 2.414, 5.981], [2.344, 0.957, 16.159], [3.571, 4.842, 9.923], [4.544, 1.7, 9.505], [0.653, 1.338, 11.335], [5.875, 2.416, 5.7], [7.478, 7.368, 6.528], [3.532, 6.531, 6.531], [8.811, 2.454, 8.611], [3.981, 7.682, 12.005], [6.568, 6.095, 7.065], [8.662, 3.728, 9.557], [3.075, 2.055, 10.157], [1.662, 10.098, 16.81], [2.935, 6.519, 8.051], [4.686, 3.894, 12.174], [10.207, 0.818, 5.643], [3.209, 9.513, 6.514], [8.172, 6.168, 21.772], [10.154, 0.11, 11.81], [2.27, 10.09, 10.425], [2.634, 7.558, 20.674], [8.946, 1.143, 9.492], [2.65, 5.409, 5.717], [6.499, 6.269, 8.686], [5.733, 2.362, 10.372], [4.184, 0.282, 6.139], [2.167, 3.931, 6.258], [1.039, 5.561, 9.897], [8.343, 9.506, 8.156], [10.048, 2.59, 7.591], [7.69, 6.805, 9.649], [5.82, 1.853, 13.1], [9.527, 10.202, 9.053], [8.031, 5.828, 10.864], [0.786, 3.398, 5.554], [3.477, 4.712, 11.535], [2.222, 1.052, 11.121], [9.88, 9.608, 10.516], [8.842, 0.796, 12.437], [0.77, 5.182, 11.488], [2.064, 4.099, 7.892], [3.546, 9.498, 9.646], [10.154, 7.489, 14.762], [1.741, 9.798, 5.919], [8.507, 4.3, 11.046], [8.673, 8.107, 7.361], [3.147, 9.31, 8.116], [0.691, 6.557, 12.3], [4.987, 10.375, 14.537], [6.807, 8.5, 11.908], [3.262, 2.797, 5.853], [2.335, 5.307, 8.963], [7.209, 8.147, 10.402], [2.922, 8.48, 12.966], [5.931, 2.913, 11.884], [5.521, 7.712, 12.469], [0.245, 10.005, 6.453], [4.449, 2.645, 25.555], [5.694, 2.66, 21.951], [2.797, 2.912, 14.538], [2.007, 2.645, 25.615], [9.492, 0.858, 21.42], [3.156, 4.394, 25.19], [9.656, 7.894, 23.601], [9.979, 1.452, 18.04], [0.568, 6.143, 24.091], [9.697, 9.649, 25.551], [8.355, 2.639, 21.682], [5.184, 6.134, 21.939], [2.713, 4.682, 20.401], [5.582, 9.652, 22.034], [2.021, 8.883, 15.78], [9.696, 2.648, 25.554], [7.255, 2.646, 25.608], [3.155, 0.894, 25.189], [6.936, 0.896, 23.79], [8.202, 7.535, 19.684], [8.402, 4.396, 25.182], [4.307, 4.233, 21.516], [2.007, 9.642, 25.614], [0.57, 2.646, 24.085], [9.659, 0.902, 23.597], [1.592, 2.857, 20.21], [1.563, 9.426, 20.15], [5.643, 4.366, 20.067], [5.667, 1.156, 19.854], [0.234, 4.408, 19.934], [3.156, 7.893, 25.191], [4.196, 7.758, 17.771], [2.526, 3.099, 16.71], [5.818, 6.146, 24.081], [6.932, 4.396, 23.791], [8.403, 7.895, 25.183], [9.168, 2.522, 16.611], [4.571, 0.86, 21.518], [4.408, 0.896, 23.603], [6.357, 10.113, 11.898], [7.256, 6.147, 25.607], [4.449, 9.648, 25.561], [1.338, 6.182, 19.896], [4.407, 7.9, 23.604], [4.399, 8.066, 21.473], [8.405, 0.896, 25.181], [1.684, 0.895, 23.799], [0.571, 9.644, 24.084], [0.275, 6.14, 21.897], [9.444, 4.469, 21.505], [3.554, 2.266, 18.472], [5.818, 2.646, 24.082], [1.992, 4.185, 11.928], [7.806, 0.505, 15.258], [0.406, 2.721, 21.894], [1.682, 4.397, 23.804], [2.009, 6.144, 25.622], [4.452, 6.146, 25.558], [8.419, 9.73, 21.431], [7.257, 9.647, 25.609], [8.39, 5.094, 16.231], [3.191, 2.388, 21.386], [9.654, 4.402, 23.598], [4.405, 4.4, 23.601], [9.697, 6.145, 25.562], [0.846, 4.16, 16.068], [1.684, 7.89, 23.802], [7.031, 2.724, 20.126], [5.818, 9.647, 24.085], [9.339, 7.968, 21.436], [0.376, 9.725, 12.952], [6.934, 7.897, 23.792], [2.282, 6.364, 14.976], [3.859, 1.376, 14.355], [8.132, 4.477, 19.823], [7.41, 3.553, 11.95], [1.122, 7.964, 13.851], [0.196, 7.946, 19.889], [7.207, 0.135, 13.613], [6.87, 6.183, 19.971], [5.128, 1.377, 17.876], [3.957, 8.163, 10.448], [2.216, 9.758, 18.292], [9.6, 3.926, 15.413], [6.259, 3.953, 14.721], [6.079, 4.78, 16.303], [0.413, 9.621, 21.942], [3.248, 6.872, 16.545], [5.139, 6.452, 15.543], [1.106, 2.615, 18.19], [5.592, 7.733, 19.952], [7.883, 8.621, 13.098], [8.561, 1.422, 19.475], [0.07, 10.395, 17.017], [1.769, 6.392, 18.006], [6.225, 5.797, 17.894], [3.755, 4.665, 16.848], [4.634, 2.278, 16.138], [6.42, 2.785, 17.981], [3.004, 0.955, 12.529], [3.269, 9.945, 21.051], [9.941, 4.299, 11.757]]}, "structure_after_r2SCAN": {"cell_angstrom": [10.5, 10.5, 31.0], "elements": "O O O O O Si Si O O O O O O O Si O O Si O O O Si Si Si Si O O Si O O O Si O Si O O O O O O O Si O O O Si O Si O O Si Si O O Si O Si O O Si Si O O O Si O Si O O Si O Si O O O O Hf Hf O Hf Hf O O O O O O O O Hf O O Hf Hf O Hf O Hf Hf O O O Hf O Hf Hf O Hf O Hf O O O O Hf O Hf Hf O Hf O Hf O Hf O O O O O O O O O O O O O O O Hf Hf Hf O O O U O O U O U U Te O O Te O U O U O O O O O O O O O O O O O O", "tags": "000100001100000111100001011101001111100100100110101111101101001110011110211212212211111222212122211111211222112122121222111211122212112221212112111111111111111111111111111111", "positions_angstrom": [[8.595, 2.858, 5.378], [7.49, 2.323, 7.689], [4.572, 2.184, 7.973], [3.62, 6.15, 12.095], [8.938, 7.068, 8.63], [7.246, 3.088, 6.28], [4.482, 1.883, 6.384], [7.182, 4.684, 6.562], [1.205, 1.27, 20.098], [4.859, 0.062, 9.55], [0.291, 10.341, 8.043], [3.583, 8.041, 5.927], [9.866, 8.601, 6.337], [5.073, 6.066, 6.491], [10.054, 2.414, 5.981], [2.694, 1.254, 16.246], [3.591, 4.793, 9.881], [4.648, 1.671, 9.498], [0.8, 1.289, 11.37], [5.875, 2.416, 5.7], [7.478, 7.368, 6.528], [3.532, 6.531, 6.531], [8.811, 2.454, 8.611], [4.131, 7.636, 11.931], [6.568, 6.095, 7.065], [8.738, 3.747, 9.548], [3.234, 2.014, 10.26], [2.113, 10.354, 16.925], [2.935, 6.519, 8.051], [4.784, 3.865, 12.111], [10.207, 0.818, 5.643], [3.209, 9.513, 6.514], [8.81, 6.608, 21.87], [10.29, 0.065, 11.805], [2.468, 10.065, 10.538], [3.284, 7.998, 20.777], [8.947, 1.142, 9.499], [2.65, 5.409, 5.717], [6.499, 6.269, 8.686], [5.869, 2.311, 10.353], [4.184, 0.282, 6.139], [2.167, 3.931, 6.258], [1.11, 5.64, 9.97], [8.343, 9.506, 8.156], [10.048, 2.59, 7.591], [7.691, 6.824, 9.644], [6.013, 1.904, 13.122], [9.527, 10.202, 9.053], [8.055, 5.852, 10.853], [0.786, 3.398, 5.554], [3.551, 4.673, 11.493], [2.388, 1.023, 11.245], [9.946, 9.608, 10.502], [8.978, 0.756, 12.461], [0.875, 5.242, 11.567], [2.064, 4.099, 7.892], [3.655, 9.478, 9.624], [10.516, 7.699, 14.951], [1.741, 9.798, 5.919], [8.595, 4.348, 11.028], [8.673, 8.107, 7.361], [3.147, 9.31, 8.116], [0.862, 6.549, 12.494], [5.22, 10.519, 14.697], [6.903, 8.487, 11.927], [3.262, 2.797, 5.853], [2.335, 5.307, 8.963], [7.28, 8.188, 10.4], [3.154, 8.512, 12.902], [6.056, 2.916, 11.846], [5.662, 7.603, 12.423], [0.245, 10.005, 6.453], [5.109, 3.095, 25.674], [6.343, 3.107, 22.058], [3.218, 3.163, 14.565], [2.667, 3.094, 25.734], [10.144, 1.295, 21.552], [3.816, 4.843, 25.309], [10.317, 8.343, 23.72], [10.57, 1.803, 18.178], [1.228, 6.593, 24.21], [10.357, 10.098, 25.67], [8.985, 3.072, 21.796], [5.863, 6.582, 22.025], [3.348, 5.117, 20.532], [6.224, 10.102, 22.153], [2.402, 9.155, 15.854], [10.357, 3.098, 25.673], [7.915, 3.095, 25.727], [3.815, 1.343, 25.308], [7.596, 1.346, 23.909], [8.824, 7.952, 19.779], [9.062, 4.845, 25.301], [4.948, 4.674, 21.629], [2.667, 10.092, 25.733], [1.23, 3.095, 24.204], [10.319, 1.352, 23.716], [2.232, 3.288, 20.306], [2.206, 9.849, 20.259], [6.258, 4.805, 20.151], [6.263, 1.605, 19.954], [0.868, 4.836, 20.076], [3.816, 8.342, 25.31], [4.686, 7.959, 17.909], [3.017, 3.442, 16.786], [6.478, 6.596, 24.2], [7.592, 4.846, 23.91], [9.063, 8.344, 25.302], [9.7, 2.676, 16.644], [5.203, 1.304, 21.637], [5.069, 1.346, 23.722], [6.391, 10.071, 12.003], [7.916, 6.596, 25.726], [5.109, 10.098, 25.68], [1.973, 6.608, 20.033], [5.067, 8.349, 23.723], [5.051, 8.519, 21.575], [9.066, 1.346, 25.3], [2.344, 1.344, 23.918], [1.231, 10.093, 24.203], [0.92, 6.582, 22.024], [10.078, 4.89, 21.628], [4.063, 2.614, 18.583], [6.478, 3.095, 24.201], [2.07, 4.181, 11.941], [8.056, 0.712, 15.204], [1.057, 3.146, 22.01], [2.342, 4.846, 23.923], [2.669, 6.593, 25.741], [5.112, 6.596, 25.677], [9.08, 10.162, 21.568], [7.917, 10.096, 25.728], [8.937, 5.242, 16.195], [3.834, 2.835, 21.495], [10.314, 4.851, 23.718], [5.065, 4.849, 23.72], [10.357, 6.594, 25.681], [1.301, 4.362, 16.042], [2.344, 8.34, 23.921], [7.649, 3.15, 20.233], [6.478, 10.096, 24.204], [9.99, 8.397, 21.565], [0.515, 9.664, 12.932], [7.594, 8.346, 23.911], [2.693, 6.639, 15.072], [4.139, 1.554, 14.452], [8.755, 4.9, 19.944], [7.516, 3.574, 11.923], [1.438, 8.054, 13.94], [0.832, 8.369, 20.022], [7.373, 0.133, 13.659], [7.496, 6.615, 20.068], [5.65, 1.759, 17.976], [4.113, 8.125, 10.378], [2.81, 10.072, 18.363], [10.086, 4.025, 15.391], [6.657, 4.243, 14.845], [6.645, 5.148, 16.391], [1.077, 10.064, 22.061], [3.719, 7.181, 16.632], [5.637, 6.772, 15.656], [1.633, 3.053, 18.299], [6.243, 8.181, 20.049], [7.991, 8.61, 13.114], [9.174, 1.855, 19.603], [0.548, 10.638, 17.28], [2.279, 6.7, 18.109], [6.986, 6.199, 17.945], [4.258, 4.985, 16.931], [5.018, 2.494, 16.209], [6.904, 3.19, 18.041], [3.111, 1.031, 12.696], [3.932, 10.385, 21.115], [10.011, 4.396, 11.771]]}, "run_times": ["melt and quench of 2 cells with the learned potential PET-MAD, 64 runs (174 atoms): 2,227 to 6,177 s each on 4 vCPUs (AMD EPYC, Intel Xeon).", "r²SCAN relaxation, 127 runs (174 atoms): 573 to 6,241 s each on 16 vCPUs (AMD EPYC, Intel Xeon).", "HSE06 single point, 4 runs (174 atoms): 844 to 1,177 s each on 16 vCPUs (AMD EPYC)."]}